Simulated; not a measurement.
{"formula": "Ta5Nb4Mo", "space_group": "P4/mmm", "property": "relaxed structure and formation energy", "method": {"name": "r²SCAN", "program": "dft", "known_error": "On alloys and other crystals with few anions or none in our tests, it missed measured formation enthalpies by 0.05 eV per atom and volumes by 1.5% on average. Its competing phases and elements may have used any of our builds. Put on one zero, their energies agreed within 0.13 meV per atom in nine of ten, but about one magnetic run in fifty ended in another state."}, "notes": ["A learned potential took the relaxation's first steps, and DFT finished it. No distortion of lower symmetry was looked for, except any that an order of spins or orbitals brings, so the crystal may be unstable against one.", "The values with spin–orbit coupling rest on a further run, with no atom moved. All the others leave it out.", "The hull is built from a list of measured and predicted phases of these elements, in the same method. Most of those were relaxed by a learned potential and then loosely by DFT, which in a few left the potential's cell as it was.", "In our tests the cohesive energies of 22 transition metals missed by 0.4 eV per atom on average, and a compound carries its elements' errors in proportion.", "The states at the Fermi level are averaged over about 0.1 eV.", "A label such as Ta1 counts that element's sites, in the structure's order.", "The formation energy is relative to bcc Ta, bcc Nb and bcc Mo.", "Our list of phases has no other structure of this formula, so none was compared."], "values": {"formation_energy_eV_per_atom": -0.032, "energy_above_hull_meV_per_atom": 20, "cohesive_energy_eV_per_atom": 7.15, "band_gap_eV": 0.0, "states_at_fermi_level_per_eV_per_atom": 1.25, "unenhanced_sommerfeld_coefficient_mJ_per_K2_per_mol_of_atoms": 2.95, "density_g_per_cm3": 12.84, "volume_Å3_per_atom": 17.75, "magnetic_order": "none", "formation_energy_with_spin_orbit_eV_per_atom": -0.036, "band_gap_with_spin_orbit_eV": 0.0, "states_at_fermi_level_with_spin_orbit_per_eV_per_atom": 1.26, "dimensions_of_bonding": 3, "is_polar": false, "nearest_neighbours_Å": {"Ta–Mo": 2.8, "Ta–Nb": 2.85}, "neighbours": {"Ta1": "8 Nb at 2.86 Å and 6 Ta (4 at 3.28 and 2 at 3.34 Å)", "Ta2": "8 Nb (4 at 2.85 and 4 at 2.86 Å) and 6 Ta (4 at 3.28, 1 at 3.34 and 1 at 3.36 Å)", "Ta3": "4 Mo at 2.80 Å, 4 Nb at 2.88 Å and 6 Ta (1 at 3.12, 4 at 3.28 and 1 at 3.36 Å)", "Nb1": "8 Ta at 2.86 Å and 6 Nb (4 at 3.28, 1 at 3.32 and 1 at 3.34 Å)", "Nb2": "8 Ta (4 at 2.85 and 4 at 2.88 Å), 1 Mo at 3.27 Å and 5 Nb (4 at 3.28 and 1 at 3.32 Å)", "Mo": "8 Ta at 2.80 Å, 2 Nb at 3.27 Å and 4 Mo at 3.28 Å"}, "lowest_mixture_of_other_formulas": [{"formula": "Ta2Nb3", "space_group": "C2/m", "share_of_atoms": 0.603, "formation_energy_eV_per_atom": -0.005, "structure_is_by_analogy": true}, {"formula": "Ta5Mo2", "space_group": "C2/m", "share_of_atoms": 0.35, "formation_energy_eV_per_atom": -0.141, "structure_is_from": "Alexandria"}, {"formula": "Ta3Nb13", "space_group": "Amm2", "share_of_atoms": 0.047, "formation_energy_eV_per_atom": -0.003, "structure_is_from": "Alexandria"}], "energy_above_that_mixture_meV_per_atom": 20}, "structure": {"cell": {"a": 3.279, "c": 16.509}, "sites": [["Ta", "1a", 0, 0, 0], ["Ta", "2g", 0, 0, 0.2021], ["Ta", "2g", 0, 0, 0.4054], ["Nb", "2h", 0.5, 0.5, 0.1011], ["Nb", "2h", 0.5, 0.5, 0.3021], ["Mo", "1d", 0.5, 0.5, 0.5]], "relaxed_in": "r²SCAN", "before_relaxation": {"source": "a calculated one from the Alexandria database", "space_group": "P4/mmm", "cell": {"a": 3.285, "c": 16.622}, "sites": [["Ta", "1a", 0, 0, 0], ["Ta", "2g", 0, 0, 0.2022], ["Ta", "2g", 0, 0, 0.405], ["Nb", "2h", 0.5, 0.5, 0.1011], ["Nb", "2h", 0.5, 0.5, 0.3023], ["Mo", "1d", 0.5, 0.5, 0.5]]}}, "notes_on_the_results": {"notes": ["The relaxed crystal is itself among the listed phases, one from Alexandria.", "No lower state came from starting with parallel or opposed spins."]}, "run_times": {"relaxation_and_ground_state": ["The learned potential PET-MAD, first guess at the structure, which DFT may not use (10 atoms): 13 s on 4 vCPUs (AMD EPYC).", "r²SCAN single point, 18 runs (10 atoms): from 9 s (256 k-points, light settings) to 29 s (256 k-points, spin-polarised, light settings) on 4 vCPUs (AMD EPYC), summing to 5.8 min.", "r²SCAN single point, 2 runs (20 atoms, 128 k-points, spin-polarised, light settings): 13 to 14 s each on 16 vCPUs (AMD EPYC).", "r²SCAN relaxation, 2 runs (10 atoms): 9 s (484 k-points, 4 steps) and 10 s (256 k-points, 7 steps) on 16 vCPUs (AMD EPYC).", "r²SCAN single point with band energies (10 atoms, 288 k-points, bands at 141 k-points): 10 s on 16 vCPUs (AMD EPYC).", "r²SCAN single point with density of states (10 atoms, 98 k-points, 784-point k-mesh for the density of states): 17 s on 4 vCPUs (AMD EPYC).", "r²SCAN+SOC single point with density of states (10 atoms, 98 k-points, 784-point k-mesh for the density of states): 19 s on 16 vCPUs (AMD EPYC).", "Together these used 45 vCPU-minutes."]}}